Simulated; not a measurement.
{"formula": "InPS4", "space_group": "I-4", "property": "the gap's shift by zero-point motion and by warming, and its slope", "method": {"name": "the gap with temperature, starting from the crystal as relaxed in r²SCAN", "program": "VASP 6.6.1; our DFT code; the learned potential PET-OMAD; the learned potential PET-MAD", "settings": {"functional": "r2SCAN"}, "run_in": "r²SCAN", "by_quantity": ["band gap: r²SCAN's gap plus its shift to 300 K, by r²SCAN's harmonic phonons, and in part a learned potential's expansion of a structure that it relaxed and DFT didn't", "slope of the gap with temperature, zero-point shift of the gap: r²SCAN's harmonic phonons, and in part a learned potential's expansion of a structure that it relaxed and DFT didn't"], "in_general": "Second-order perturbation theory (Allen, Heine and Cardona, non-adiabatic) shifts the ground state's band edges by PBEsol's or r²SCAN's harmonic phonons, corrected for long polar waves. Thermal expansion comes from a learned potential, which relaxes the crystal itself, and its effect from the ground state's method. Anharmonicity, spin–orbit coupling and excitons are omitted. PBE's zero-point shifts mostly lie within 25% of measured ones (Miglio and others, 2020), and slopes are usually too gentle. A run that names no functional takes r²SCAN where the tool allows that for the crystal, and otherwise PBEsol. In our tests on 15 crystals, r²SCAN's zero-point shifts were 40% over measured ones at the median. PBEsol's shifts are ABINIT's or Quantum ESPRESSO 7.5's, with our own pseudopotentials. r²SCAN's are VASP's, from displaced supercells. Our scripts join the sums and work out α, the expansion, supercells' force constants and, outside ABINIT, the longest waves."}, "caution": "Some of these results are doubtful; see the notes after them.", "values": {"zero-point_shift_of_the_gap_with_r²SCAN's_phonons_in_meV": -221, "shift_of_the_gap_at_300_K_from_the_static_crystal's_with_r²SCAN's_phonons_in_meV": -511, "change_of_the_gap_with_temperature_near_300_K_with_r²SCAN's_phonons_in_meV/K": -1.344, "change_of_the_gap_with_temperature_near_300_K_at_a_fixed_lattice_with_r²SCAN's_phonons_in_meV/K": -1.403, "zero-point_shift_of_the_gap_at_a_fixed_lattice_with_r²SCAN's_phonons_in_meV": -225, "shift_of_the_gap_at_300_K_at_a_fixed_lattice_with_r²SCAN's_phonons_in_meV": -531, "band_gap_at_300_K_with_r²SCAN's_phonons_in_eV": 2.36, "Fröhlich_coupling_α_of_the_more_strongly_coupled_carrier_with_r²SCAN's_phonons": 1.7}, "structure": {"cell": {"a": 5.757, "c": 9.043}, "sites": [["In", "2a", 0, 0, 0], ["P", "2c", 0, 0.5, 0.25], ["S", "8g", 0.1953, 0.2688, 0.3693]], "relaxed_in": "r²SCAN", "starting_structure": "a measured one from the Crystallography Open Database"}, "notes_on_the_results": {"notes": ["The gap with temperature, by the non-adiabatic theory of Allen, Heine and Cardona in VASP, with r²SCAN's electrons and harmonic phonons in the ground state's own cell. Between the ground state's band edges this calculation has a gap of 2.89 eV.", "At a fixed lattice, zero-point motion moves the valence edge (at the zone-boundary point k = (0.5, 0.5, 0)) by +78 meV and the conduction edge (at Γ) by −148, and so the gap by −225. At 300 K these are +155, −376 and −531 meV.", "For comparison, the long-range field of polar phonons alone would bind a hole by 49 meV (α = 1.7, with ⟨√m⟩² = 0.95 electron masses), and an electron by 34 meV (α = 1.2, with ⟨√m⟩² = 0.44 electron masses). That is Fröhlich's αħω, with ε∞ = 5.1, ε₀ = 8.5 and a mean polar phonon of 29 meV. The Born charges and ε∞ are by perturbation theory in our DFT code, with r²SCAN.", "The phonons' mean energy is 31 meV. The atoms' root mean square displacements along one axis at 0 and 300 K are, in pm: P 4.9 and 11.0; S 5.9 and 13.3; In 4.4 and 12.3.", "The thermal expansion is by the quasi-harmonic approximation to first order, in the learned potential PET-OMAD, on a structure that the potential relaxed and DFT didn't. Put on the ground state's own cell, it changes the volume by +0.49% at 0 K and +1.51% at 300 K, by which temperature it has changed a by +1.24% and c by −0.97%. In r²SCAN that moves the gap by +5 and +20 meV, with a slope of +0.059 meV/K near 300 K. A second learned potential, PET-MAD, gives its own expansion, likewise of a structure that it relaxed, by which the gap in r²SCAN moves by +1 and +3 meV, with a slope of +0.006 meV/K. Such potentials' expansions are typically 10 to 20% off measurement, and they often err on which axis expands more.", "In all, the gap lies −221 meV from the static crystal's at 0 K, and −511 meV at 300 K. Near 300 K it changes by −1.344 meV/K: −1.403 by vibrations and +0.059 by expansion. With r²SCAN's static gap of 2.87 eV, that leaves 2.36 eV at 300 K.", "The phonons were calculated in one supercell, of 96 atoms and with one wave vector for its electrons, and interpolated to a mesh of 16×16×16, with a correction for longer polar waves. Halving that mesh moves the shifts at 0 and 300 K by 15 and 8 meV, and the slope by 0.09 meV/K. The sum's broadening, of 20 meV, makes the polar phonons' part of the slope a tenth or two too steep. The interpolation has the atoms' dipoles but not their quadrupoles, which overstates the piezoelectric coupling to sound, and can steepen the gap's fall by a few hundredths of a meV/K."], "on_the_method": {"caveats": ["A second learned potential, PET-MAD, gives its own expansion, likewise of a structure that it relaxed, by which the gap in r²SCAN moves by +1 and +3 meV, with a slope of +0.006 meV/K. Such potentials' expansions are typically 10 to 20% off measurement, and they often err on which axis expands more."]}}, "run_times": {"this_calculation": ["Our DFT code, r²SCAN single point, 8 runs (6 atoms): from 4 s (5×5×5 k-mesh) to 6 s (245 k-points) on 4 vCPUs (AMD EPYC), summing to 46 s.", "Our DFT code, r²SCAN DFPT permittivity and Born charges with their ground state (6 atoms, 5×5×5 k-mesh, 5×5×5 k-mesh for the density and further k-points of its own for the field's response): 7 s on 16 vCPUs (Intel Xeon).", "The learned potential PET-OMAD, relaxation, and quasi-harmonic phonons in supercells (6-atom unit cell): 69 s on 4 vCPUs (Intel Xeon).", "Our DFT code, r²SCAN single point with band energies, 10 runs (6 atoms, 4×4×4 k-mesh): from 5 s (bands at 29 k-points) to 7 s (bands at 24 k-points) on 4 vCPUs (AMD EPYC), summing to 60 s.", "The learned potential PET-MAD, relaxation, and quasi-harmonic phonons in supercells (6-atom unit cell): 71 s on 4 vCPUs (Intel Xeon)."]}}